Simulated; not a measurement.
{"formula": "Cr4Se3S3", "space_group": "R3", "property": "lattice thermal conductivity", "of": {"temperature_K": 300}, "method": {"name": "the phonons' Boltzmann equation with three-phonon, four-phonon and isotope scattering but none by spins, and wave-like tunnelling between branches, on forces from r²SCAN", "program": "The DFT code, phono3py 4.13 and FourPhonon 1.3, with our own scripts for the force constants", "known_error": "In our test of r²SCAN near 300 K on 44 crystals that are bonded in three dimensions, it lay typically 13% above single crystals' measured values and 50% above polycrystals', and one in ten was off by a factor of 2. None of those was a metal or a magnet, or held hydrogen."}, "notes": ["Se and S are ordered here on sites with like surroundings, over which a real sample may mix them at random. The conductivity is the ordered model's. Scattering by disorder is left out, so the disordered alloy's may be several times lower, above all where it mixes unlike masses.", "The conductivity is a mean over directions, for the perfect lattice as it is at 0 K, whether or not that survives to this temperature.", "The force constants were fitted to the forces in 70 randomly displaced supercells, with Born charges found by perturbation theory with PBEsol+U, on the crystal as relaxed in that, with a U of 2.8 eV on Cr.", "The forces are those of the antiferromagnetic state that was calculated, at 0 K. Heat that the spins carry is left out, and so is their scattering of phonons. That scattering would lower the lattice's part, above all where the spins are disordered. In our test at 300 K, MnF₂, MnO and MnTe, and NiO and Fe₂O₃ with a U, came out at 0.7 to 1.4 times their measured conductivities, but Cr₂O₃ at 3.4 times.", "The strongest bonds set the cubic forces' share, which says little of a loosely held atom.", "The carriers' medians are weighted by the heat that each mode carries, and that of the free path needn't be the product of the other two. These medians follow whichever modes still carry the heat, so more scattering can raise them.", "Branches are counted from the lowest at each wavevector.", "The phonons' mesh has 1,089 wavevectors, and a listed mode's share of the heat is that of all its equivalent wavevectors together. The modes nearest Γ also stand for the longer waves that the mesh misses, so their shares, and those of the lowest frequencies, depend on the mesh.", "Tunnelling between branches is in the conductivity, and is left out of the shares of the heat and of the medians.", "The grains' walls are taken to scatter every phonon. The values by axis within one grain include tunnelling.", "An element's sites are numbered in the order in which the structure lists them.", "The heat capacity and the diffusivity too are the vibrations' alone.", "Wavevectors q are in the reciprocal axes of the conventional cell.", "The remaining notes are on the crystal's structure and ground state.", "r²SCAN can choose the wrong magnetic order, or give one to a crystal that really has none."], "caution": "The crystal's structure or ground state is in some doubt; see the notes after the results.", "structure": {"cell": {"a": 6.117, "c": 17.286}, "sites": [["Cr", "3a", 0, 0, -0.0104], ["Cr", "3a", 0, 0, 0.1542], ["Cr", "3a", 0, 0, 0.3385], ["Cr", "3a", 0, 0, 0.6667], ["Se", "9b", 0.0042, 0.6576, 0.9127], ["S", "9b", 0.0166, 0.345, 0.7394]], "relaxed_in": "r²SCAN", "starting_structure": "a calculated one from the Materials Project"}, "values": {"conductivity_W_per_m_K": 9.1, "conductivity_by_axis_W_per_m_K": {"a": 10, "b": 10, "c": 6.9}, "isotopically_pure_conductivity_W_per_m_K": 9.3, "conductivity_in_100_nm_grains_W_per_m_K": 5.1, "conductivity_by_axis_within_one_100_nm_grain_W_per_m_K": {"a": 5.9, "b": 5.9, "c": 3.6}, "frequency_below_which_heat_is_carried_in_100_nm_grains_cm-1": {"50%": 76, "90%": 146}, "percent_of_heat_by_the_lowest_three_branches_in_100_nm_grains": 78, "lattice_thermal_diffusivity_mm2_per_s": 4.5, "isochoric_heat_capacity_MJ_per_m3_K": 2.01, "heat_carriers": {"median_free_path_nm": 63, "median_speed_km_per_s": 2.8, "median_lifetime_ps": 21, "percent_of_heat_capacity_that_carries_half_the_heat": 1.3}, "frequency_below_which_heat_is_carried_cm-1": {"50%": 62, "90%": 122}, "percent_of_heat_by_frequency_cm-1": {"0 to 20": 3, "20 to 40": 24, "40 to 60": 20, "60 to 80": 24, "80 to 100": 14, "100 to 120": 5, "120 to 140": 4, "140 to 160": 2, "over 160": 5}, "percent_of_heat_by_branch": {"1": 31, "2": 25, "3": 31, "4": 2, "5": 1, "6": 1, "7 to 30": 8}, "modes_that_carry_the_most_heat": [{"branch": 3, "at": "q = (1/11, 0, 0)", "equivalent_wavevectors": 6, "frequency_cm-1": 30, "speed_km_per_s": 5.2, "lifetime_ps": 120, "percent_of_heat": 7.1}, {"branch": 1, "at": "q = (1/11, 0, 1/3)", "equivalent_wavevectors": 6, "frequency_cm-1": 25, "speed_km_per_s": 2.8, "lifetime_ps": 170, "percent_of_heat": 2.9}, {"branch": 1, "at": "q = (0, 1/11, 1/3)", "equivalent_wavevectors": 6, "frequency_cm-1": 25, "speed_km_per_s": 2.8, "lifetime_ps": 160, "percent_of_heat": 2.8}, {"branch": 3, "at": "q = (0, 0, 1/3)", "equivalent_wavevectors": 2, "frequency_cm-1": 30, "speed_km_per_s": 4.5, "lifetime_ps": 99, "percent_of_heat": 2.0}, {"branch": 3, "at": "q = (1/11, 1/11, 0)", "equivalent_wavevectors": 6, "frequency_cm-1": 52, "speed_km_per_s": 5.0, "lifetime_ps": 40, "percent_of_heat": 1.8}, {"branch": 3, "at": "q = (2/11, 0, 0)", "equivalent_wavevectors": 6, "frequency_cm-1": 59, "speed_km_per_s": 4.8, "lifetime_ps": 40, "percent_of_heat": 1.6}, {"branch": 3, "at": "q = (1/11, 0, 1/3)", "equivalent_wavevectors": 6, "frequency_cm-1": 44, "speed_km_per_s": 4.9, "lifetime_ps": 27, "percent_of_heat": 1.4}, {"branch": 1, "at": "q = (1/11, 0, 0)", "equivalent_wavevectors": 6, "frequency_cm-1": 18, "speed_km_per_s": 3.1, "lifetime_ps": 63, "percent_of_heat": 1.3}], "heat_capacity_weighted_anharmonic_linewidth_percent_of_frequency": 0.61, "cubic_forces_at_classical_thermal_displacements_percent_of_harmonic": 17, "four_phonon_percent_of_heat_carrying_phonons_scattering": 3, "tunnelling_percent_of_conductivity": 1}, "ground_state": {"method": "r²SCAN", "program": "dft", "energy_above_hull_meV_per_atom": 11, "magnetic_order": "antiferromagnetic"}, "notes_on_the_results": {"notes": ["The conductivity would be 3% higher without four-phonon scattering, and unchanged in the relaxation-time approximation.", "Our own correction for the longest sound waves, which phono3py's mesh samples poorly, gives 10% of the conductivity.", "By the fitted force constants, the lowest optical mode at Γ is 127 cm⁻¹, with 76% of its kinetic energy on Se and 21% on Cr; and the lowest mode of the waves that double the cell, at q = (0, 0, 3/2), is 66 cm⁻¹, moving the atoms mostly perpendicular to c, with 51% of its kinetic energy on Se, 34% on Cr (13% on Cr3 and 12% on Cr1) and 15% on S. A mode can be low because its atoms are heavy, so these shares needn't show which atom is held most loosely.", "A separate calculation of its harmonic spectrum, by frozen waves, found no imaginary mode at its own wavevectors.", "The remaining notes are on the crystal's structure and ground state.", "Against the structure on which the magnetic orders were first compared, the lowest one's relaxation shifts atoms by up to 0.06 Å.", "Without a U, the gap in r²SCAN of a compound with moments on an open d shell can be several times too narrow."]}, "run_times": {"this_property": ["Drawing of randomly displaced supercells: 2 s on 4 vCPUs (AMD EPYC).", "r²SCAN single point, 74 runs (spin-polarised): from 24 s (60 atoms, 6 k-points) to 2.4 min (100 atoms, 8 k-points) on 16 vCPUs (AMD EPYC), summing to 72 min.", "PBEsol+U single point, 12 runs (20 atoms, spin-polarised): from 9 s (16 k-points, light settings) to 46 s (32 k-points) on 4 vCPUs (AMD EPYC), summing to 5.2 min.", "PBEsol+U single point, 2 runs (20 atoms, spin-polarised): 15 s (128 k-points) and 15 s (108 k-points) on 16 vCPUs (AMD EPYC).", "PBEsol+U search for the lowest filling of the orbitals, 2 runs (20 atoms, 16 k-points, spin-polarised, light settings): 15 to 44 s each on 4 vCPUs (AMD EPYC).", "PBEsol+U relaxation (20 atoms, 50 k-points, spin-polarised, 5 steps): 18 s on 16 vCPUs (AMD EPYC).", "PBEsol+U single point with band energies, 2 runs (20 atoms, 108 k-points, spin-polarised): 22 s (bands at 12 k-points) and 41 s (bands at 69 k-points) on 16 vCPUs (AMD EPYC).", "PBEsol+U DFPT permittivity and Born charges with their ground state (20 atoms, 108 k-points, 256-point k-mesh for the density and further k-points of its own for the field's response, spin-polarised): 2.0 min on 32 vCPUs (AMD EPYC).", "phono3py and FourPhonon, phonon Boltzmann transport with three-phonon scattering and randomly sampled four-phonon processes, after a fit of force constants to given forces (10 atoms, 1,089 three-phonon q-points): 4.3 min on 16 vCPUs (AMD EPYC).", "Together these used 22 vCPU-hours."]}}